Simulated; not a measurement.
{"formula": "LiCaAlF6", "space_group": "P-31c", "property": "relaxed structure and ground state", "method": {"name": "r²SCAN", "program": "dft", "in_general": "The crystal is relaxed with density functional theory in a plane-wave PAW code, using r²SCAN, a meta-GGA functional, with spin. DFT starts from a learned potential's guess (PET-MAD or PET-OMat) where that lies near the starting structure, and from the starting structure too where the guess goes far. A few collinear magnetic orders are tried wherever a moment survives, and the relaxation keeps the starting symmetry unless such an order lowers it. All this is at 0 K, for perfectly ordered crystals, without zero-point energy, spin–orbit coupling, a Hubbard U or long-range dispersion forces."}, "values": {"volume_Å3_per_atom": 11.55, "density_g_per_cm3": 3.0, "formation_energy_eV_per_atom": -3.867, "cohesive_energy_eV_per_atom": 5.26, "band_gap_eV": 8.81, "least_direct_gap_eV": 8.85, "magnetic_order": "none"}, "structure": {"cell": {"a": 4.987, "c": 9.653}, "sites": [["Li", "2c", "1/3", "2/3", 0.25], ["Ca", "2b", 0, 0, 0], ["Al", "2d", "2/3", "1/3", 0.25], ["F", "12i", 0.0284, 0.3755, 0.6434]], "relaxed_in": "r²SCAN", "starting_structure": "a measured one from the Crystallography Open Database", "before_relaxation": {"space_group": "P-31c", "cell": {"a": 5.007, "c": 9.642}, "sites": [["Li", "2c", "1/3", "2/3", 0.25], ["Ca", "2b", 0, 0, 0], ["Al", "2d", "2/3", "1/3", 0.25], ["F", "12i", 0.0311, 0.3769, 0.6434]]}}, "measured": ["Measured at an unlisted temperature: a = 5.007 Å and c = 9.642 Å (Crystallography Reports 38, 446, 1993; COD 9012618). The relaxed volume is 0.7% smaller. In the measured cell, the relaxed fractional coordinates put every atom within 0.02 Å of its measured place."], "notes_on_the_results": {"notes": ["Relaxed LiCaAlF₆: space group P-31c, 18 atoms in the primitive cell, 11.55 Å³ per atom, 3.00 g/cm³", "Neighbours: Li has 6 F at 1.99 Å [LiF₆ octahedron, angles 77 to 96°]. Ca has 6 F at 2.28 Å [CaF₆ octahedron, angles 87 to 93°]. Al has 6 F at 1.81 Å [AlF₆ octahedron]. F has 1 Al at 1.81 Å, 1 Li at 1.99 Å and 1 Ca at 2.28 Å. The shortest Li–Al distance is 2.88 Å, Li–Ca 3.76 Å and Ca–Al 3.76 Å.", "Formation energy: −3.867 eV per atom, from bcc Li (space group Im-3m), fcc Ca (space group Fm-3m), fcc Al (space group Fm-3m) and F₂ molecules.", "Magnetism: no moments survive from a start with parallel spins.", "Band gap (r²SCAN): 8.81 eV, indirect, from a point near k = (0.24, 0.19, 0.04) to Γ. The least direct gap is 8.85 eV, at Γ. Here k is in the reciprocal axes of the conventional cell."]}, "run_times": {"this_calculation": ["r²SCAN single point, 2 runs (18 atoms): 12 s (48 k-points, spin-polarised) and 15 s (256 k-points) on 4 vCPUs (Intel Xeon).", "r²SCAN relaxation (18 atoms, 48 k-points, 5 steps): 11 s on 4 vCPUs (Intel Xeon).", "r²SCAN single point with band energies, 2 runs (18 atoms, 48 k-points): 12 s (bands at 22 k-points) and 16 s (bands at 55 k-points) on 4 vCPUs (Intel Xeon).", "Together these used 4.4 vCPU-minutes."]}}